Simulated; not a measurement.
{"formula": "InTe", "space_group": "C2/m", "property": "orbital make-up of the electronic states", "method": {"name": "r²SCAN+rVV10, with Löwdin's projections of the states", "program": "our DFT code", "known_error": "In our tests on 61 crystals, our DFT code and VASP agreed within 0.05 eV on a centre and 1 point on a share nine times in ten, but another choice of orbitals often changes a share by 10 to 60% of itself, and typically moves a centre by 0.1 eV, or by 0.3 for an early metal's d and 0.7 for a metal's p."}, "notes": ["Our DFT code projects the states on free atoms' orbitals, made orthogonal by Löwdin's method, and our own script averages over energy, so counts and shares are approximate.", "A shell's centre is the mean energy of the middle 80% of its filled states, over all its element's atoms, and its marks are the means around their 10% and 90% points. Its count includes its share of the bonds, so a formally empty shell has one too.", "Energies are from the valence-band top, and states are counted down to −17 eV. A shell may have gaps between its marks, so its centre is a mean and needn't be a level. Weight in a distant band can pull a mark far out, and the centre too.", "The shares of the highest filled and the lowest empty state are means over any states that are degenerate with them. Those within 0.3 eV can differ, since a flatter band nearby can outweigh that state.", "The rest of the states lies in shells that aren't named, such as most elements' outer s, or in no orbital, as between the atoms.", "These states are calculated without spin–orbit coupling, which would split In 5p and Te 5p."], "caution": "The crystal's structure or ground state is in some doubt; see the notes after the results.", "values": {"filled_shells": {"In 5s": {"electrons_per_atom": 1.2, "centre_eV": -5.29, "lower_mark_eV": -8.9, "upper_mark_eV": -2.2}, "In 5p": {"electrons_per_atom": 1.7, "centre_eV": null, "lower_mark_eV": null, "upper_mark_eV": -1.0}, "Te 5s": {"electrons_per_atom": 1.7, "centre_eV": -10.89, "lower_mark_eV": -11.9, "upper_mark_eV": -6.8}, "Te 5p": {"electrons_per_atom": 4.3, "centre_eV": -2.42, "lower_mark_eV": -5.3, "upper_mark_eV": -0.8}}, "shares_within_0.3_eV_of_the_valence_band_top_percent": {"Te 5p": 69, "In 5p": 24, "In 5s": 4, "Te 5s": 1, "the rest": 2}, "shares_within_0.3_eV_of_the_conduction_band_bottom_percent": {"In 5s": 40, "Te 5p": 38, "In 5p": 14, "Te 5s": 3, "the rest": 4}, "shares_of_the_highest_filled_state_percent": {"Te 5p": 72, "In 5p": 21, "In 5s": 4, "Te 5s": 1, "the rest": 2}, "shares_of_the_lowest_empty_state_percent": {"In 5s": 44, "Te 5p": 35, "In 5p": 14, "Te 5s": 4, "the rest": 4}}, "structure": {"cell": {"a": 12.181, "b": 4.417, "c": 5.07, "beta": 109.17}, "sites": [["In", "4i", 0.1097, 0, 0.4605], ["Te", "4i", 0.3431, 0, 0.8542]], "relaxed_in": "r²SCAN+rVV10", "starting_structure": "a calculated one from the Alexandria database"}, "ground_state": {"method": "r²SCAN+rVV10", "program": "our DFT code", "energy_above_hull_meV_per_atom": 31, "magnetic_order": "none"}, "notes_on_the_results": {"notes": ["Part of In 5p lies far down, among the s bands, which pull its lower mark down to −11.2 eV, and can pull its centre too, which comes out at −3.76 eV, so neither is given as a value.", "The remaining notes are on the crystal's structure and ground state.", "The crystal lies 31 meV per atom above another structure of this formula, one built by analogy with a form of InSe, in space group R3m.", "In r²SCAN+rVV10, a gap as narrow as this crystal's is often half the real one, or less."]}, "run_times": {"this_property": ["Our DFT code, r²SCAN+rVV10 single point with density of states (4 atoms, 294 k-points, 2,352-point k-mesh for the density of states): 19 s on 16 vCPUs (AMD EPYC)."]}}